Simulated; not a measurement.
{"formula": "FeP4O11", "space_group": "P-1", "property": "a calculation that gave no result", "of": {"calculation": "a slab", "settings": {"faces": 3, "most_electrons": 3000, "hybrid_electrons": 1650, "states": true, "thickness": 12, "hybrid": true}, "face": "(0 1 -1)", "cut": "1 of 2"}, "method": {"name": "a slab, for the crystal as relaxed in r²SCAN+U (U = 2.5 eV on Fe)", "program": "dft"}, "notes": ["The remaining notes are on the crystal's structure and ground state.", "In our tests on oxides, the gap in r²SCAN with a U missed measured ones by 0.5 eV on average, and was about as often too wide as too narrow.", "r²SCAN+U can choose the wrong magnetic order, or give one to a crystal that really has none."], "caution": "The crystal's structure or ground state is in some doubt; see the notes after the results.", "structure": {"cell": {"a": 9.208, "b": 9.269, "c": 10.697, "alpha": 108.88, "beta": 107.73, "gamma": 91.01}, "sites": [["Fe", "2i", 0.2272, 0.2689, 0.0017], ["Fe", "2i", 0.2561, 0.7814, 0.5197], ["P", "2i", 0.09, 0.4466, 0.2527], ["P", "2i", 0.098, 0.2272, 0.4099], ["P", "2i", 0.0976, 0.904, 0.2595], ["P", "2i", 0.2369, 0.5759, 0.8855], ["P", "2i", 0.2641, 0.9126, 0.0569], ["P", "2i", 0.4148, 0.1122, 0.7866], ["P", "2i", 0.4313, 0.25, 0.5727], ["P", "2i", 0.4404, 0.5874, 0.7238], ["O", "2i", 0.0304, 0.7621, 0.5367], ["O", "2i", 0.0543, 0.1888, 0.8026], ["O", "2i", 0.0807, 0.3336, 0.1146], ["O", "2i", 0.0853, 0.0851, 0.2765], ["O", "2i", 0.0873, 0.5315, 0.7535], ["O", "2i", 0.1396, 0.3661, 0.3707], ["O", "2i", 0.1818, 0.8566, 0.1426], ["O", "2i", 0.1864, 0.5963, 0.3162], ["O", "2i", 0.1985, 0.0301, 0.0016], ["O", "2i", 0.2078, 0.9095, 0.3948], ["O", "2i", 0.2376, 0.512, 0.9936], ["O", "2i", 0.2497, 0.2282, 0.5309], ["O", "2i", 0.2642, 0.7587, 0.9358], ["O", "2i", 0.2933, 0.9855, 0.6917], ["O", "2i", 0.3149, 0.64, 0.6314], ["O", "2i", 0.3669, 0.5258, 0.8207], ["O", "2i", 0.3907, 0.2357, 0.9045], ["O", "2i", 0.412, 0.3155, 0.1913], ["O", "2i", 0.4358, 0.9638, 0.1511], ["O", "2i", 0.4789, 0.4272, 0.6311], ["O", "2i", 0.4846, 0.1964, 0.7014], ["O", "2i", 0.4941, 0.1761, 0.461]], "relaxed_in": "r²SCAN+U (U = 2.5 eV on Fe)", "starting_structure": "a measured one from the Crystallography Open Database"}, "ground_state": {"method": "r²SCAN+U", "program": "dft", "energy_above_hull_meV_per_atom": 0, "magnetic_order": "ferrimagnetic", "kind_of_order_is_decided_in_this_method": false}, "notes_on_the_results": {"notes": ["The slab of (0 1 -1) gave no values. The electrons did not reach self-consistency.", "The remaining notes are on the crystal's structure and ground state.", "The magnetic order is undecided, since the lowest states are too close to rank with confidence. Its opposed Fe moments are equal, as in an antiferromagnet, and it counts as ferrimagnetic only because no symmetry relates their sites."]}, "run_times": {"this_calculation": ["The learned potential PET-OMat, first guess at the structure, which DFT may not use (64 atoms): 30 s on 4 vCPUs (AMD EPYC).", "The learned potential PET-OMat, screening and relaxations of candidate slabs, 6 runs: from 8 s (at most 96 atoms) to 37 min (at most 200 atoms, 15 faces) on 16 vCPUs (AMD EPYC), summing to 49 min.", "r²SCAN+U relaxation in a fixed cell, 12 runs (spin-polarised): from 2.6 min (64 atoms, 18 k-points, 8 steps) to 46 min (128 atoms, 16 k-points, cell with vacuum, 15 steps) on 16 vCPUs (AMD EPYC), summing to 3.3 h.", "r²SCAN+U relaxation in a fixed cell (128 atoms, 16 k-points, spin-polarised, cell with vacuum, 7 steps): 13 min on 32 vCPUs (AMD EPYC).", "r²SCAN+U single point, 13 runs (spin-polarised): from 30 s (64 atoms, 18 k-points) to 32 min (128 atoms, 36 k-points, cell with vacuum) on 16 vCPUs (AMD EPYC), summing to 1.7 h.", "r²SCAN+U single point with band energies, 4 runs (spin-polarised): from 22 s (64 atoms, 8 k-points, bands at 1 k-point) to 13 min (192 atoms, 6 k-points, bands at 14 k-points, cell with vacuum) on 16 vCPUs (AMD EPYC), summing to 24 min.", "r²SCAN+U relaxation in a fixed cell, with its SCF unconverged, 2 runs (128 atoms, 4 k-points, spin-polarised, cell with vacuum): 21 to 37 min each on 16 vCPUs (AMD EPYC).", "r²SCAN+U relaxation in a fixed cell, with its SCF unconverged (128 atoms, 4 k-points, spin-polarised, cell with vacuum): 9.0 h on 32 vCPUs (AMD EPYC).", "HSE06 single point (64 atoms, 8 k-points, spin-polarised): 2.3 min on 32 vCPUs (AMD EPYC).", "Together these used 411 vCPU-hours."]}}